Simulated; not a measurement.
{"formula": "MoSeBr3", "space_group": "P2/c", "property": "relaxed structure and formation energy", "method": {"name": "r²SCAN+U+rVV10 (U = 2.7 eV on Mo)", "program": "dft", "known_error": "On oxides and halides with a U in our tests, it missed measured formation enthalpies by 0.03 eV per atom and volumes by 2% on average. Its competing phases and elements may have used any of our builds. Put on one zero, their energies agreed within 0.13 meV per atom in nine of ten, but about one magnetic run in fifty ended in another state."}, "notes": ["A learned potential took the relaxation's first steps, and DFT finished it. No distortion of lower symmetry was looked for, except any that an order of spins or orbitals brings, so the crystal may be unstable against one.", "The hull is built from a list of measured and predicted phases of these elements, in the same method. Most of those were relaxed by a learned potential and then loosely by DFT, which in a few left the potential's cell as it was.", "The energies of the metals with a U, and of O₂, F₂ and Cl₂, each have a shift that is fitted to measured formation enthalpies.", "A label such as Br1 counts that element's sites, in the structure's order.", "Our list of phases has no other structure of this formula, so none was compared.", "Its gap is called direct or indirect in the zone of the magnetic cell, which is twice as large as the crystal's primitive cell and folds its bands.", "r²SCAN+U+rVV10 can choose the wrong magnetic order, or give one to a crystal that really has none."], "caution": "Some of these results are doubtful; see the notes after them.", "structure": {"cell": {"a": 6.579, "b": 6.75, "c": 12.799, "beta": 99.83}, "sites": [["Mo", "4g", 0.069, 0.1218, 0.1441], ["Se", "4g", 0.1673, 0.3909, 0.2929], ["Br", "4g", 0.1501, 0.2022, 0.5433], ["Br", "4g", 0.2554, 0.0805, 0.8067], ["Br", "4g", 0.3673, 0.2905, 0.0737]], "relaxed_in": "r²SCAN+U+rVV10 (U = 2.7 eV on Mo)", "before_relaxation": {"source": "a calculated one from the Open Quantum Materials Database", "space_group": "P2/c", "cell": {"a": 6.638, "b": 6.956, "c": 12.655, "beta": 99.76}, "sites": [["Mo", "4g", 0.0645, 0.1196, 0.1512], ["Se", "4g", 0.1681, 0.3824, 0.2953], ["Br", "4g", 0.1495, 0.1901, 0.5418], ["Br", "4g", 0.2526, 0.0803, 0.808], ["Br", "4g", 0.3607, 0.2821, 0.0777]]}}, "values": {"formation_energy_eV_per_atom": -0.556, "energy_above_hull_meV_per_atom": 160, "band_gap_eV": 1.7, "gap_is_direct": false, "least_direct_gap_eV": 1.72, "density_g_per_cm3": 4.92, "volume_Å3_per_atom": 28.0, "magnetic_order": "antiferromagnetic", "kind_of_order_is_decided_in_this_method": true, "net_moment_μB_per_formula_unit": 0.0, "dimensions_of_bonding": 1, "is_polar": false, "nearest_neighbours_Å": {"Se–Se": 2.29, "Mo–Br": 2.56}, "neighbours": {"Mo": "5 Br at 2.56 to 2.70 Å, 2 Se at 2.61 and 2.63 Å and 1 Mo at 3.00 Å", "Se": "1 Se at 2.29 Å and 2 Mo at 2.61 and 2.63 Å", "Br1": "2 Mo at 2.64 Å (99° apart)", "Br2": "2 Mo at 2.61 and 2.70 Å (69° apart)", "Br3": "1 Mo at 2.56 Å"}, "lowest_mixture_of_other_formulas": [{"formula": "MoBr3", "space_group": "R-3", "share_of_atoms": 0.8, "formation_energy_eV_per_atom": -0.895, "structure_is_by_analogy": true}, {"formula": "Se", "share_of_atoms": 0.2}], "energy_above_that_mixture_meV_per_atom": 160}, "notes_on_the_results": {"notes": ["Through its 2 Se and 5 Br, Mo shares a face with 1 Mo, and an edge with 1 Mo.", "The strongest bonds, judged by their lengths, form chains, and the shortest contact between those is Se–Br at 3.31 Å.", "The formation energy is relative to Mo's fitted energy, trigonal Se and solid Br₂.", "Occupations of the d shells' natural orbitals, out of 1 for each spin, with U = 2.7 eV on Mo: Mo, majority 0.99, 0.94, 0.66, 0.44, 0.41 and minority 0.36, 0.35, 0.32, 0.17, 0.12.", "The electrons with a U may settle in several states, and this is the lowest that a search found in this cell.", "A U works against bonds between atoms of Mo or W, and favours moments in their place. In our tests the U stretched the Mo–Mo pairs of four halides 0.6 to 0.7 Å beyond their measured lengths, which r²SCAN alone missed by 0.2 to 0.3. It stretched two other crystals' by 0.2, and left several as they were. In this crystal, atoms of Mo or W have moments, and their polyhedra share edges or faces. Not all such neighbours really bond. But if these do, their moments, their couplings and the gap may be false, and a form with shorter bonds may be more stable.", "The gap in r²SCAN+U+rVV10 may be too narrow, but a U on Mo or W can also open a gap in a crystal that is really a metal."]}, "run_times": {"relaxation_and_ground_state": ["The learned potential PET-MAD, first guess at the structure, which DFT may not use (20 atoms): 14 s on 4 vCPUs (AMD EPYC).", "r²SCAN+U+rVV10 single point, 7 runs (spin-polarised): from 6 s (20 atoms, 18 k-points, light settings) to 18 s (20 atoms, 12 k-points, light settings) on 16 vCPUs, summing to 75 s.", "r²SCAN+U+rVV10 single point, 28 runs: from 8 s (20 atoms, 12 k-points, light settings) to 93 s (40 atoms, 12 k-points, spin-polarised) on 4 vCPUs, summing to 18 min.", "r²SCAN+U+rVV10 search for the lowest filling of the orbitals, 4 runs (spin-polarised, light settings): from 20 s to 4.0 min (both of those: 20 atoms, 9 k-points) on 4 vCPUs, summing to 10 min.", "r²SCAN+U+rVV10 search for the lowest filling of the orbitals (40 atoms, 4 k-points, spin-polarised, light settings): 6.0 min on 16 vCPUs (Intel Xeon).", "r²SCAN+U+rVV10 relaxation, 7 runs (spin-polarised): from 4 s (20 atoms, 60 k-points, 2 steps) to 8 s (40 atoms, 12 k-points, 8 steps) on one H100 GPU, summing to 38 s.", "r²SCAN+U+rVV10 relaxation, 6 runs (spin-polarised): from 16 s (20 atoms, 36 k-points, 2 steps) to 82 s (20 atoms, 24 k-points, 22 steps) on 16 vCPUs, summing to 4.8 min.", "r²SCAN+U+rVV10 relaxation, 2 runs (20 atoms, spin-polarised): 94 s (24 k-points, 8 steps) and 7.2 min (36 k-points, 9 steps) on 4 vCPUs (Intel Xeon).", "r²SCAN+U+rVV10 single point, 3 runs (spin-polarised): from 21 s (20 atoms, 36 k-points, light settings) to 2.7 min (40 atoms, 12 k-points) on 16 vCPUs, summing to 3.8 min.", "r²SCAN+U+rVV10 single point, 4 runs (20 atoms, spin-polarised): from 88 s to 3.6 min (both of those: 36 k-points, light settings) on 4 vCPUs, summing to 9.2 min.", "r²SCAN+U+rVV10 single point with band energies, 2 runs (40 atoms, 45 k-points, spin-polarised): 47 s (bands at 37 k-points) and 61 s (bands at 20 k-points) on 16 vCPUs (AMD EPYC).", "Together these used 7.8 vCPU-hours and 38 s of an H100."]}}